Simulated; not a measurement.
{"formula": "WFeB4", "space_group": "P-6m2", "property": "optical response and colour of a metal", "method": {"name": "r²SCAN", "program": "dft", "known_error": "In our tests on 21 metals, its reflectance near 633 nm missed the measured one by 4 percentage points in the median, but by 19 to 28 in copper, TiN and AuAl₂, and in an earlier test by 38 in VN."}, "notes": ["The spectrum is that of independent particles, without local fields or spin–orbit coupling. The free electrons' damping isn't calculated, but taken as 0.1 eV. The transitions between bands are smeared by 0.1 eV, and their lifetimes, which would smooth peaks and dips, are left out.", "A reflectance is a flat surface's at normal incidence, and the colour is that of its mirror reflection in daylight. They and ε are means over polarisations. The film is free-standing and has that mean ε, and the sunlight is AM1.5G. The sphere is far smaller than the wavelength, and a value for a range is a mean over photon energy.", "These are the figures of the magnetic order that is given, and can change much with that order. The plasma energy and colour can be far off if the moments are false.", "The lowest plasmon is taken as the first energy at which ε₁ rises through zero with an ε₂ under 2, or under 5 if that zero is sharp.", "The remaining notes are on the crystal's structure and ground state.", "r²SCAN puts the magnetic metals Cr, Fe and Co too low in energy beside many of their compounds, so one that has been made can seem unstable, most of all where that element is among its competing phases.", "r²SCAN can give a metal moments that are too large, or that the real one lacks, and can choose the wrong order."], "values": {"unscreened_plasma_energy_of_free_electrons_eV": 2.24, "least_unscreened_plasma_energy_over_polarisations_eV": 1.77, "polarisation_of_plasmon_and_onset": "across c", "lowest_plasmon_eV": null, "interband_onset_eV": null, "reflectance_percent": {"450 nm": 47, "550 nm": 47, "633 nm": 50, "650 nm": 50}, "permittivity_at_633_nm": {"ε1": 4.1, "ε2": 21}, "interband_ε2": {"0.5 eV": 57, "0.75 eV": 64, "1 eV": 52, "1.25 eV": 32, "1.5 eV": 24, "2 eV": 21, "3 eV": 14, "5 eV": 10}, "colour_CIELAB": {"L*": 75, "a*": 2, "b*": 1, "C*": 3}, "sunlight_absorbed_by_an_opaque_piece_percent": 46, "daylight_through_a_10_nm_film_percent": 23, "width_of_hyperbolic_range_eV": 0.0, "absorption_of_a_small_sphere_in_water_um2_per_um3": {"400 to 700 nm": 13, "700 to 1350 nm": 5.7}, "mean_interband_ε2_from_800_to_2500_nm": 46}, "structure": {"cell": {"a": 2.887, "c": 7.256}, "sites": [["W", "1a", 0, 0, 0], ["Fe", "1d", "1/3", "2/3", 0.5], ["B", "2g", 0, 0, 0.31], ["B", "2h", "1/3", "2/3", 0.2202]], "relaxed_in": "r²SCAN", "starting_structure": "a guess, made by putting other elements into another crystal's structure, and relaxing or resizing it with learned potentials"}, "ground_state": {"method": "r²SCAN", "program": "dft", "energy_above_hull_meV_per_atom": 113, "magnetic_order": "antiferromagnetic"}, "notes_on_the_results": {"notes": ["The free electrons' plasma energy is 2.24 eV (2.4 across c and 1.8 along c). The plasmon is given for light polarised across c, where the crystal conducts best. That polarisation's ε₁ first rises through zero at 0.35 eV, but with an ε₂ of 58 that is too damped to count as a plasmon. That polarisation has no plasmon up to 24 eV.", "For light polarised across c, the ε₂ of the transitions between bands is already over 1 at 0.3 eV, the lowest energy that is looked at, so no onset is given.", "At 633 nm, by axis, ε is 3.9 + 15i across c and 4.4 + 32i along c. Depending on the polarisation, it reflects 45% across c and 59% along c, a contrast of 14 points.", "The absorption of a small sphere of it in water has no strong, clear peak between 0.5 and 5 eV, but rises to 43 μm² per μm³ by 5 eV. The sphere's plasmon needs ε₁ near −3.5 and a small ε₂.", "From 2.31 eV to 5.41 eV, ε₁ is negative for one polarisation and positive for another, and that is the widest of several such stretches. But to count as hyperbolic it has to be larger in size than ε₂ in both, and no such range is 0.05 eV wide. Within that stretch it comes nearest at 3.76 eV, where ε is 5.5 + 8.0i across c and −7.1 + 13i along c."]}, "run_times": {"this_property": ["r²SCAN single point with independent-particle optics (12 atoms, 1,156 k-points, 101 bands, k·p interpolation between the k-points, spin-polarised): 62 s on 16 vCPUs (AMD EPYC)."]}}